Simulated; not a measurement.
{"formula": "Cs2LiGdBr6", "space_group": "Fm-3m", "property": "band gap", "method": {"name": "HSE06, without phonons or spin–orbit coupling", "program": "dft", "known_error": "In our tests on ten ionic halides to which it gave 4 to 6 eV, HSE06 was 1.1 to 2.6 eV narrower than the measured band gap."}, "notes": ["HSE06 with spin–orbit coupling isn't set up here for magnets.", "The remaining notes are on the crystal's structure and ground state.", "r²SCAN+rVV10 can choose the wrong magnetic order, or give one to a crystal that really has none."], "caution": "The crystal's structure or ground state is in some doubt; see the notes after the results.", "values": {"band_gap_eV": 5.08, "gap_type": "direct", "valence_top_at": "Γ", "conduction_bottom_at": "Γ", "least_direct_gap_eV": 5.08, "band_gap_with_spin_orbit_eV": null}, "structure": {"cell": {"a": 11.004}, "sites": [["Cs", "8c", 0.25, 0.25, 0.25], ["Li", "4a", 0, 0, 0], ["Gd", "4b", 0.5, 0.5, 0.5], ["Br", "24e", 0.2457, 0, 0]], "relaxed_in": "r²SCAN+rVV10", "starting_structure": "a calculated one from the Open Quantum Materials Database"}, "ground_state": {"method": "r²SCAN+rVV10", "program": "dft", "energy_above_hull_meV_per_atom": 0, "band_gap_eV": 3.45, "magnetic_order": "ferromagnetic", "kind_of_order_is_decided_in_this_method": false}, "notes_on_the_results": {"notes": ["Both edges belong to the majority spin.", "The remaining notes are on the crystal's structure and ground state.", "The magnetic order is undecided, since the lowest states are too close to rank with confidence. The spins lie 7.8 Å or more apart and hardly couple, so they would be paramagnetic at all but the lowest temperatures."]}, "run_times": {"this_property": ["HSE06 single point with band energies (10 atoms, 16 k-points, bands at 2 k-points, spin-polarised): 31 s on 16 vCPUs (Intel Xeon)."]}}